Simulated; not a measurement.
{"formula": "RbCeAgSe3", "space_group": "Cmcm", "property": "spin–orbit splittings at the band edges", "method": {"name": "r²SCAN with spin–orbit coupling", "program": "dft", "known_error": "In our tests on 11 semiconductors with no atom heavier than tellurium, r²SCAN's split-off energies were typically 5% under the measured ones (in Carrier and Wei, arXiv:cond-mat/0403409), while its gaps are usually too narrow, and its spin splittings have had only one test against measurement (Sakano et al., arXiv:1205.3005)."}, "notes": ["The bands, and so the gap, were made self-consistent with spin–orbit coupling, with no atom moved.", "The crystal has an inversion, which with time reversal keeps every level twofold, so no band's spins are split.", "Coordinates of k are in the reciprocal axes of the conventional cell.", "The remaining notes are on the crystal's structure and ground state.", "r²SCAN leaves the 4f electron of trivalent Ce at the Fermi level, which can make an insulator a metal. A partly filled 4f shell has several states in r²SCAN, and a calculation can end in one that is up to 0.1 eV per atom above the lowest.", "r²SCAN+rVV10 puts Cu's and Ag's filled d levels too high, so such a compound's gap is typically 0.6 to 1.1 eV too narrow, and can close."], "caution": "The crystal's structure or ground state is in some doubt; see the notes after the results.", "values": {"r²SCAN_gap_without_the_coupling_eV": 0.88, "r²SCAN_gap_with_the_coupling_eV": 0.77, "valence_top_at": "Γ", "conduction_bottom_at": "zone-boundary point k = (0.5, 0.5, 0)", "valence_spin_splitting_meV": 0, "valence_spin_splitting_coefficient_α_eV_Å": 0, "conduction_spin_splitting_meV": 0, "conduction_spin_splitting_coefficient_α_eV_Å": 0}, "structure": {"cell": {"a": 4.269, "b": 14.752, "c": 10.89}, "sites": [["Rb", "4c", 0, 0.2537, 0.25], ["Ag", "4c", 0, 0.5404, 0.25], ["Ce", "4a", 0, 0, 0], ["Se", "4c", 0, 0.9344, 0.25], ["Se", "8f", 0, 0.3725, 0.5432]], "relaxed_in": "r²SCAN+rVV10", "starting_structure": "a guess, made by putting other elements into another crystal's structure, and relaxing or resizing it with learned potentials"}, "ground_state": {"method": "r²SCAN+rVV10", "program": "dft", "energy_above_hull_meV_per_atom": 0, "magnetic_order": "none"}, "notes_on_the_results": {"notes": ["Without the coupling, neither edge is a threefold level that lies clear of the other bands, so no split-off energy is given.", "The remaining notes are on the crystal's structure and ground state.", "Its Ce comes out tetravalent, with no moment, which is doubtful in a compound without N, O, F or Cl: in our tests Ce was trivalent in all 30 such compounds that had a gap and a measured structure, though most of their formulas ask for that. So the real crystal, if it exists, may have moments on Ce, and then a narrower gap or none, whatever the method's usual error."]}, "run_times": {"this_property": ["r²SCAN single point, 2 runs (12 atoms): 16 s (48 k-points) and 38 s (120 k-points) on 4 vCPUs (Intel Xeon).", "r²SCAN single point with band energies (12 atoms, 80 k-points, bands at 99 k-points): 13 s on 16 vCPUs (Intel Xeon).", "r²SCAN single point with band energies (12 atoms, 80 k-points, bands at 23 k-points): 27 s on 4 vCPUs (Intel Xeon).", "r²SCAN+SOC single point with band energies (12 atoms, 81 k-points, with a search for the band edges over many further k-points): 31 s on 16 vCPUs (Intel Xeon).", "Together these used 17 vCPU-minutes."]}}